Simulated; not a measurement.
{"formula": "Na3VOS3", "space_group": "Cmc2_1", "property": "phonon spectrum", "method": {"name": "harmonic phonons by finite displacements in r²SCAN", "program": "The DFT code for the forces and phonopy 4.13 for the interpolation, with our own scripts for the force constants and sums", "known_error": "In our tests of r²SCAN on insulators without moments, the highest optical frequency at Γ, without any longitudinal shift, was typically 1.3% from the measured one (91 crystals) and the entropy at 298 K 1.2% (62), with nine in ten within about 6 and 4%, but one soft polar mode was 30% too low."}, "notes": ["The force constants are from frozen waves at 6 distinct wavevectors, on a superlattice that is at least 11 Å across.", "The LO–TO splitting is from Born charges and ε∞ found by perturbation theory with r²SCAN.", "The optical frequencies at Γ are without the shift of the longitudinal modes.", "The sums over the modes are given whether or not the crystal survives to each temperature, and leave out anharmonicity and thermal expansion.", "An instability between the calculated wavevectors could be missed, as could a weak one to a uniform strain.", "The Debye temperature is that of a Debye spectrum with the same mean frequency, and can lie far from the usual one, which rests on the sound waves.", "The dispersion's lines are in the reciprocal axes of the conventional cell, and run from Γ up to the wave that doubles the primitive cell. A point with * is interpolated, which is least sure for the lowest branches, and can make a real mode imaginary. At ζ = 0 the longitudinal modes have their shift for that direction.", "Wavevectors q are in the reciprocal axes of the conventional cell. After ≡ comes the shortest equivalent one.", "The remaining notes are on the crystal's structure and ground state.", "In our tests on thirteen oxides of pentavalent V, the gap in r²SCAN was from 13% narrower than the measured one to 30% wider, and more often wider."], "structure": {"cell": {"a": 9.652, "b": 11.871, "c": 5.87}, "sites": [["Na", "4a", 0, 0.1186, 0], ["Na", "8b", 0.2065, 0.3794, 0.02], ["V", "4a", 0, 0.2965, 0.419], ["O", "4a", 0, 0.3014, 0.1374], ["S", "4a", 0, 0.1187, 0.5158], ["S", "8b", 0.1895, 0.376, 0.5344]], "relaxed_in": "r²SCAN", "starting_structure": "a measured one from the Crystallography Open Database"}, "values": {"has_imaginary_modes": false, "highest_frequency_cm-1": 917, "optical_frequencies_at_gamma_cm-1": [50, 66, 71, 79, 86, 92, 93, 109, 110, 116, 120, 120, 127, 144, 153, 156, 161, 163, 163, 166, 170, 172, 176, 179, 200, 206, 210, 213, 221, 227, 230, 234, 237, 327, 333, 349, 354, 435, 436, 475, 476, 496, 503, 888, 894], "highest_longitudinal_frequency_at_gamma_cm-1": 917, "frequencies_at_zone_boundary_cm-1": {"q = (1, 0, 0) ≡ (0, 1, 0)": [34, 49, 61, 65, 67, 67, 83, 86, 101, 107, 110, 111, 111, 124, 129, 131, 132, 142, 153, 159, 164, 164, 170, 171, 180, 181, 181, 205, 207, 209, 219, 222, 222, 230, 234, 236, 330, 334, 348, 355, 435, 435, 465, 480, 515, 518, 888, 891], "q = (1/2, 1/2, 0)": [49, 54, 54, 59, 76, 80, 84, 84, 91, 94, 98, 106, 107, 111, 133, 137, 139, 143, 158, 158, 165, 165, 167, 171, 176, 181, 192, 193, 205, 210, 216, 217, 225, 231, 241, 242, 330, 332, 351, 353, 435, 436, 480, 481, 494, 531, 889, 891], "q = (0, 0, 1/2)": [64, 64, 64, 64, 70, 70, 98, 98, 100, 100, 110, 110, 119, 119, 129, 129, 139, 139, 142, 142, 154, 154, 155, 155, 178, 178, 196, 196, 207, 207, 214, 214, 236, 236, 251, 251, 330, 330, 353, 353, 437, 437, 474, 474, 499, 499, 910, 910], "q = (1/2, 1/2, 1/2)": [70, 70, 76, 76, 88, 88, 97, 97, 102, 102, 106, 106, 116, 116, 122, 122, 130, 130, 144, 144, 154, 154, 170, 170, 181, 181, 189, 189, 208, 208, 219, 219, 226, 226, 249, 249, 332, 332, 355, 355, 436, 436, 478, 478, 500, 500, 905, 905], "q = (1, 0, 1/2)": [73, 73, 84, 84, 95, 95, 96, 96, 107, 107, 108, 108, 113, 113, 125, 125, 126, 126, 143, 143, 153, 153, 164, 164, 185, 185, 194, 194, 199, 199, 222, 222, 231, 231, 241, 241, 332, 332, 352, 352, 435, 435, 488, 488, 497, 497, 903, 903]}, "dispersion_cm-1": {"(ζ, 0, 0)": {"ζ = 0": [0, 0, 0, 50, 66, 71, 80, 86, 93, 95, 109, 110, 116, 120, 127, 133, 153, 156, 161, 163, 163, 163, 170, 170, 172, 176, 179, 200, 206, 211, 213, 227, 230, 234, 236, 237, 327, 333, 349, 355, 435, 436, 475, 476, 496, 537, 888, 894], "ζ = 1/2*": [34, 41, 63, 67, 69, 77, 78, 87, 96, 96, 102, 104, 116, 117, 121, 126, 147, 150, 158, 159, 164, 166, 168, 171, 175, 181, 190, 195, 203, 206, 217, 218, 226, 231, 238, 246, 330, 332, 351, 353, 434, 436, 471, 490, 491, 534, 889, 891], "ζ = 1": [34, 49, 61, 65, 67, 67, 83, 86, 101, 107, 110, 111, 111, 124, 129, 131, 132, 142, 153, 159, 164, 164, 170, 171, 180, 181, 181, 205, 207, 209, 219, 222, 222, 230, 234, 236, 330, 334, 348, 355, 435, 435, 465, 480, 515, 518, 888, 891]}, "(0, ζ, 0)": {"ζ = 0": [0, 0, 0, 50, 66, 71, 79, 86, 92, 95, 109, 110, 116, 120, 127, 138, 144, 153, 156, 163, 163, 164, 166, 170, 176, 179, 181, 200, 210, 213, 213, 221, 227, 234, 236, 237, 327, 333, 349, 354, 435, 437, 476, 496, 503, 514, 888, 894], "ζ = 1/2*": [29, 30, 61, 63, 68, 73, 81, 86, 89, 94, 98, 106, 117, 123, 130, 134, 139, 146, 157, 163, 164, 165, 168, 169, 176, 178, 184, 200, 210, 211, 220, 220, 228, 231, 231, 237, 329, 334, 349, 355, 434, 437, 471, 487, 512, 514, 888, 892], "ζ = 1": [34, 49, 61, 65, 67, 67, 83, 86, 101, 107, 110, 111, 111, 124, 129, 131, 132, 142, 153, 159, 164, 164, 170, 171, 180, 181, 181, 205, 207, 209, 219, 222, 222, 230, 234, 236, 330, 334, 348, 355, 435, 435, 465, 480, 515, 518, 888, 891]}, "(0, 0, ζ)": {"ζ = 0": [0, 0, 0, 50, 66, 71, 79, 86, 92, 93, 109, 110, 116, 120, 120, 127, 144, 153, 161, 163, 163, 166, 170, 172, 175, 176, 181, 201, 206, 210, 221, 227, 227, 230, 234, 257, 327, 333, 349, 354, 436, 437, 475, 477, 496, 503, 894, 917], "ζ = 1/4*": [34, 36, 55, 66, 73, 75, 76, 97, 98, 99, 100, 103, 117, 120, 123, 130, 141, 146, 149, 154, 158, 159, 164, 169, 176, 180, 185, 205, 206, 208, 215, 219, 228, 236, 241, 257, 328, 332, 351, 354, 436, 437, 474, 476, 496, 502, 900, 916], "ζ = 1/2": [64, 64, 64, 64, 70, 70, 98, 98, 100, 100, 110, 110, 119, 119, 129, 129, 139, 139, 142, 142, 154, 154, 155, 155, 178, 178, 196, 196, 207, 207, 214, 214, 236, 236, 251, 251, 330, 330, 353, 353, 437, 437, 474, 474, 499, 499, 910, 910]}}, "density_of_states": {"bin_width_cm-1": 50, "percent_of_modes": [2, 18, 20, 18, 17, 0, 5, 4, 4, 6, 2, 0, 0, 0, 0, 0, 0, 2, 2]}, "mean_frequency_cm-1": 234, "mean_frequency_by_element_cm-1": {"Na": 153, "V": 340, "O": 440, "S": 212}, "debye_temperature_of_the_mean_frequency_K": 449, "widest_gap_cm-1": 351, "branch_groups": [{"branches": 36, "range_cm-1": [0, 258], "kinetic_energy_percent": {"Na": 49, "S": 39}}, {"branches": 2, "range_cm-1": [327, 334], "kinetic_energy_percent": {"O": 74, "S": 18}}, {"branches": 2, "range_cm-1": [348, 355], "kinetic_energy_percent": {"O": 75, "S": 16}}, {"branches": 2, "range_cm-1": [434, 437], "kinetic_energy_percent": {"S": 81, "V": 14}}, {"branches": 4, "range_cm-1": [465, 537], "kinetic_energy_percent": {"V": 53, "S": 42}}, {"branches": 2, "range_cm-1": [888, 917], "kinetic_energy_percent": {"O": 75, "V": 25}}], "zero_point_energy_meV_per_atom": 43.6, "vibrational_free_energy_meV_per_atom": {"50 K": 43, "100 K": 40, "200 K": 23, "298 K": -3, "600 K": -125, "1000 K": -343}, "vibrational_entropy_J_per_K_mol_atoms": {"50 K": 3.1, "100 K": 10.0, "200 K": 21.6, "298 K": 29.9, "600 K": 46.0, "1000 K": 58.5}, "isochoric_heat_capacity_J_per_K_mol_atoms": {"50 K": 6.4, "100 K": 13.5, "200 K": 19.5, "298 K": 21.8, "600 K": 24.0, "1000 K": 24.6}, "isochoric_specific_heat_at_298_K_J_per_g_K": 0.753, "mean_on_site_force_constant_N_per_m": {"Na": 37, "V": 523, "O": 257, "S": 120}, "rms_displacement_along_one_axis_at_298_K_Å": {"Na": 0.158, "V": 0.107, "O": 0.124, "S": 0.136}, "rms_displacement_along_one_axis_at_0_K_Å": {"Na": 0.076, "V": 0.045, "O": 0.064, "S": 0.062}, "rms_displacement_by_axis_at_298_K_Å": {"Na": {"a": 0.154, "b": 0.165, "c": 0.156}, "V": {"a": 0.104, "b": 0.108, "c": 0.107}, "O": {"a": 0.124, "b": 0.135, "c": 0.111}, "S": {"a": 0.129, "b": 0.135, "c": 0.142}}}, "ground_state": {"method": "r²SCAN", "program": "dft", "energy_above_hull_meV_per_atom": 0, "magnetic_order": "none"}, "notes_on_the_results": {"notes": ["The zone's boundary is listed only where a wave doubles the cell. The softest mode there has 45% of its kinetic energy on S, 29% on Na and 20% on V, and moves the atoms mostly along a."]}, "run_times": {"this_property": ["r²SCAN single point (16 atoms, 64 k-points): 22 s on 4 vCPUs (AMD EPYC).", "r²SCAN single point, 119 runs: from 9 s (16 atoms, 64 k-points) to 22 s (32 atoms, 32 k-points) on 16 vCPUs (AMD EPYC), summing to 33 min.", "r²SCAN DFPT permittivity and Born charges with their ground state (16 atoms, 48 k-points, further k-points of its own for the field's response): 15 s on 16 vCPUs (AMD EPYC).", "phonopy, phonon spectrum and thermal properties from given force constants (16 atoms): 2 s on 4 vCPUs (AMD EPYC).", "phonopy, phonon density of states from given force constants (16 atoms): 2 s on 4 vCPUs (AMD EPYC).", "phonopy, phonon dispersion from given force constants (16 atoms): 1 s on 4 vCPUs (AMD EPYC).", "Together these used 9.0 vCPU-hours."]}}